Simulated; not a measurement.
{"material": "amorphous Ge₁₀Sb₅Se₆₆Te₁₉", "family": "selector and phase-change alloys", "design": {"base": "Se", "second": "Te", "second_percent": 19, "third": "Sb", "third_percent": 5, "fourth": "Ge", "fourth_percent": 10}, "nominal_atomic_percent": {"Ge": 10.0, "Sb": 5.0, "Se": 66.0, "Te": 19.0}, "method": "One cell of this glass, which learned potentials quenched from the melt and DFT then relaxed. One cell's values scatter about the glass's. The melts were cooled under a load, which was chosen to bring six trial glasses near their measured densities. So fast a quench leaves more disorder than a real glass has, and the composition may really crystallise or unmix. VASP then calculated the cells in r²SCAN+rVV10 at one k-point, without spin. A cell counts as relaxed if no force is over 0.15 eV/Å. A learned potential proposes how the ions follow a strain or a field, and directions in which it slides are pinned. That can leave one cell's modulus a fifth too high. The moduli are Voigt's averages, an upper bound. Neighbours are counted within 0.4 Å of the sum of their covalent radii but not across four-membered rings, and their means are over the atoms. The mean bond length averages each kind of bond's median. The formation energy is from the elements' crystals and molecules, whose runs had their own cutoff and k-meshes, with no correction. The electrons' responses are plain r²SCAN's. The spectrum is of independent electrons on a finer mesh, with the empty bands raised by HSE06's shift. Tauc's line is fitted where α is 100,000 to 400,000 per cm. The index is at 1550 nm, from that spectrum alone. The index leaves out the defects' absorption, below the Tauc gap or under 0.25 eV in r²SCAN. A nearly gapless cell's index can be a fifth from the others'.", "check_against_measurements": {"summary": "Against measurements on chalcogenide films and glasses, this method's mean error, and its root-mean-square error in a change, were: density 3% low and 4% (32 cases, and 1 with no value); Young's modulus 14% low and 20% (32 cases); index 7% high and 11% (18 cases); dielectric constant κ 4% high and 24% (8 cases, and 2 with no value); Tauc gap 22% low and 29% (27 cases). Over amorphous materials of all sorts, they were 1% high and 2% for 50 bond lengths, and 1% high and 13% for 53 coordination numbers. Between like materials the Tauc gap did no better than predicting no change. There were too few cases to judge dielectric constant κ. No formation energy or thermal conductivity was compared.", "properties": {"density": {"bar": "met", "least_change_taken_as_resolved": "10%"}, "Young's modulus": {"bar": "missed, with an error in a change of 20%, against a bar of 13% and 44% for predicting no change", "least_change_taken_as_resolved": "22%"}, "refractive index": {"bar": "missed, with an error in a change of 11%, against a bar of 3.5% and 22% for predicting no change", "least_change_taken_as_resolved": "13%"}, "mean bond length": {"bar": "missed, with an error in a change of 2.7% among films, against a bar of 2% and 22% for predicting no change", "least_change_taken_as_resolved": "4%"}, "mean coordination number": {"bar": "missed, with an error in a change of 13% (15% among films), against a bar of 10% and 69% for predicting no change", "least_change_taken_as_resolved": "17%"}}, "failed": {"Tauc gap, between like materials": "an error in a change of 29%, against a bar of 9% and 24% for predicting no change"}}, "atoms_in_the_cell": {"Ge": 10, "Sb": 6, "Se": 67, "Te": 19}, "density_g_per_cm3": 4.722, "youngs_modulus_gpa": 16.68, "mean_coordination": 2.353, "mean_bond_length_angstrom": 2.504, "formation_energy_ev_per_atom": -0.029, "static_dielectric_constant": 15.254, "refractive_index": 3.1, "tauc_gap_ev": 1.127, "bulk_modulus_gpa": 12.799, "shear_modulus_gpa": 6.502, "electronic_dielectric_constant": 8.89, "hse06_gap_between_levels_at_gamma_ev": 0.864, "failures": [], "structure_from_the_learned_potential": {"cubic_cell_side_angstrom": 14.805, "positions_angstrom": {"Ge": [[7.386, 12.784, 2.821], [5.646, 11.667, 0.033], [10.188, 7.624, 2.658], [5.993, 4.52, 13.364], [3.675, 13.246, 4.373], [11.768, 2.081, 1.534], [12.122, 4.448, 3.603], [8.656, 5.044, 7.776], [13.084, 14.209, 6.554], [2.79, 9.501, 4.115]], "Sb": [[10.506, 13.051, 8.562], [2.552, 5.964, 12.453], [11.33, 4.659, 9.813], [1.587, 1.252, 5.595], [1.163, 11.538, 6.909], [12.244, 10.372, 2.844]], "Se": [[14.489, 14.255, 8.48], [12.438, 8.405, 5.856], [2.922, 0.408, 3.343], [7.143, 3.974, 6.268], [0.702, 1.586, 8.28], [10.266, 8.064, 6.702], [4.974, 9.242, 11.267], [0.49, 1.428, 0.874], [12.743, 4.305, 1.288], [1.936, 5.731, 7.123], [2.85, 9.554, 6.447], [8.47, 14.804, 10.021], [5.908, 7.015, 6.516], [6.699, 12.14, 12.713], [13.552, 9.264, 7.731], [1.586, 10.86, 9.431], [4.561, 2.673, 1.308], [4.771, 13.742, 0.831], [7.048, 8.46, 11.846], [11.992, 12.142, 6.527], [9.691, 13.068, 3.334], [6.035, 2.326, 14.349], [6.029, 12.898, 4.792], [8.5, 13.478, 6.906], [3.854, 10.158, 14.474], [14.675, 13.165, 11.793], [11.817, 2.121, 3.916], [2.939, 11.615, 12.888], [10.8, 13.073, 12.59], [4.986, 4.34, 11.247], [11.383, 1.061, 7.227], [1.631, 7.008, 9.085], [2.993, 13.452, 6.664], [12.511, 7.822, 2.298], [11.627, 5.924, 13.36], [13.827, 5.151, 5.105], [1.954, 4.675, 14.633], [8.284, 10.457, 12.591], [14.347, 14.439, 4.641], [4.053, 13.788, 9.748], [6.925, 14.553, 1.31], [9.927, 5.52, 3.811], [9.079, 10.808, 8.848], [0.46, 9.595, 1.408], [4.004, 2.492, 6.13], [9.19, 10.153, 6.566], [7.531, 7.148, 8.177], [1.121, 2.121, 11.854], [11.698, 10.985, 0.373], [4.513, 8.007, 3.382], [1.185, 8.197, 12.643], [9.749, 9.773, 3.53], [14.318, 11.245, 10.463], [10.964, 4.916, 7.209], [9.658, 2.002, 0.584], [7.525, 1.766, 6.975], [8.251, 5.073, 12.81], [2.563, 11.612, 3.054], [12.267, 2.196, 10.147], [8.784, 4.029, 9.89], [7.117, 10.726, 1.63], [8.902, 7.661, 0.663], [0.872, 8.294, 3.392], [13.17, 0.269, 0.773], [5.05, 10.017, 9.01], [5.916, 3.295, 3.105], [10.879, 7.829, 9.892]], "Te": [[13.677, 7.325, 9.39], [3.083, 3.608, 8.135], [1.048, 3.857, 4.267], [10.399, 13.219, 0.636], [11.203, 2.303, 12.467], [6.514, 8.823, 4.708], [11.0, 8.163, 12.374], [0.698, 12.31, 14.02], [6.925, 5.474, 2.125], [14.803, 3.144, 13.852], [0.869, 4.479, 10.656], [5.001, 6.26, 0.235], [9.411, 0.672, 5.579], [6.365, 2.079, 10.698], [6.114, 12.314, 9.169], [14.235, 7.977, 14.477], [9.219, 0.191, 12.395], [4.734, 0.166, 11.887], [9.477, 5.12, 0.221]]}}, "structure_relaxed_by_dft": {"cubic_cell_side_angstrom": 14.775, "positions_angstrom": {"Ge": [[7.436, 12.84, 2.863], [5.648, 11.667, 0.123], [10.198, 7.6, 2.667], [6.043, 4.509, 13.255], [3.704, 13.297, 4.416], [11.749, 1.956, 1.607], [12.086, 4.434, 3.607], [8.619, 4.959, 7.714], [13.023, 14.143, 6.512], [2.878, 9.503, 4.109]], "Sb": [[10.507, 12.957, 8.617], [2.516, 5.926, 12.5], [11.318, 4.461, 9.761], [1.477, 1.336, 5.458], [1.185, 11.486, 6.782], [12.281, 10.337, 2.799]], "Se": [[14.465, 14.522, 8.394], [12.443, 8.333, 5.856], [2.902, 0.451, 3.312], [7.139, 3.919, 6.14], [0.191, 1.954, 7.829], [10.283, 7.952, 6.736], [5.119, 9.036, 11.442], [0.535, 1.408, 0.794], [12.711, 4.162, 1.295], [2.086, 5.73, 7.184], [2.909, 9.561, 6.459], [8.558, 14.665, 10.003], [5.924, 7.065, 6.524], [6.775, 12.073, 12.793], [13.533, 9.222, 7.735], [1.437, 10.885, 9.342], [4.307, 2.676, 0.918], [4.779, 13.752, 0.909], [7.274, 8.406, 11.878], [12.031, 12.046, 6.507], [9.743, 13.039, 3.435], [6.114, 2.334, 14.273], [6.061, 13.03, 4.844], [8.442, 13.297, 7.035], [3.825, 10.18, 14.556], [0.134, 13.468, 11.65], [11.635, 2.137, 3.99], [3.144, 11.492, 12.729], [10.906, 13.167, 12.694], [5.0, 4.267, 11.141], [11.268, 0.938, 7.25], [1.649, 6.968, 9.124], [2.922, 13.497, 6.674], [12.494, 7.799, 2.165], [11.654, 6.062, 13.546], [13.906, 5.12, 5.024], [1.557, 4.832, 14.626], [8.378, 10.417, 12.823], [14.307, 14.462, 4.597], [3.796, 13.663, 9.88], [6.944, 14.579, 1.319], [9.908, 5.5, 3.796], [9.021, 10.722, 8.902], [0.453, 9.704, 1.432], [3.906, 2.438, 6.137], [9.176, 10.052, 6.625], [7.525, 7.052, 8.217], [1.292, 2.171, 11.793], [11.579, 10.937, 0.363], [4.617, 8.038, 3.433], [1.292, 8.264, 12.486], [9.789, 9.718, 3.567], [14.211, 11.59, 10.356], [10.925, 4.816, 7.136], [9.679, 1.798, 0.585], [7.423, 1.779, 7.035], [8.318, 5.004, 12.664], [2.606, 11.645, 3.107], [12.274, 2.028, 10.187], [8.768, 3.834, 9.783], [7.13, 10.747, 1.732], [8.785, 7.617, 0.734], [0.981, 8.285, 3.293], [13.17, 0.166, 0.849], [4.97, 9.814, 9.178], [5.259, 3.343, 2.954], [10.85, 7.76, 9.913]], "Te": [[13.526, 7.311, 9.413], [3.297, 3.629, 8.176], [0.963, 3.774, 3.958], [10.506, 13.284, 0.702], [11.172, 2.309, 12.477], [6.613, 8.903, 4.771], [11.017, 8.213, 12.4], [0.991, 12.5, 13.803], [6.686, 5.327, 2.105], [14.707, 3.02, 13.707], [0.896, 4.532, 10.578], [5.049, 6.31, 0.102], [9.237, 0.553, 5.658], [6.266, 1.976, 10.659], [5.807, 12.188, 9.164], [14.332, 8.19, 14.328], [9.209, 0.204, 12.389], [4.666, 0.106, 11.931], [9.442, 5.177, 0.167]]}}, "run_times": ["melt and quench on a learned NEP in LAMMPS, and an anneal on PET-MAD-S 1.6, 6 runs (98 to 102 atoms): 767 to 1,001 s each on 4 vCPUs (AMD EPYC).", "r²SCAN+rVV10 relaxation in VASP, 6 runs (98 to 102 atoms): 813 to 3,786 s each on 16 vCPUs (AMD EPYC, Intel Xeon).", "r²SCAN response to a field in VASP, 2 runs (98 to 102 atoms): 1,034 to 3,024 s each on 16 vCPUs (AMD EPYC, Intel Xeon).", "r²SCAN+rVV10 force constants in VASP, 2 runs (98 to 102 atoms): 548 to 923 s each on 16 vCPUs (AMD EPYC).", "r²SCAN+rVV10 elastic constants in VASP, 6 runs (98 to 102 atoms): 1,072 to 2,216 s each on 16 vCPUs (AMD EPYC).", "HSE06 levels in VASP, 4 runs (98 to 102 atoms): 208 to 247 s each on 16 vCPUs (AMD EPYC).", "r²SCAN optical spectrum in VASP, 4 runs (98 to 102 atoms): 692 to 980 s each on 16 vCPUs (AMD EPYC).", "r²SCAN response to a field in VASP, with no result, 2 runs: 80 to 128 s each on 16 vCPUs (AMD EPYC, Intel Xeon)."]}